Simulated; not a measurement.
{"material": "amorphous In₂O₃", "defect": "Mo in place of In", "method": "These results are calculated by density functional theory, in the hybrid HSE06 unless a key names another functional. The film is modelled by 6 periodic cells, with no surface, which were chosen from 8 for a low energy and a wide gap. First the learned potential PET-MAD-S 1.6 quenched them from the melt at about 60 K/ps, with springs to keep hot anions from pairing. r²SCAN then aged each by keeping whichever of over 100 local disturbances lowered it, and r²SCAN+rVV10 relaxed it to zero stress. Plain r²SCAN then relaxed its atoms once more. Each site is a random In atom of a cell. The film only relaxes about the defect, and isn't melted or annealed with it, so an impurity that was there during growth may be bonded otherwise. Our plane-wave PAW DFT code relaxed each charge at fixed volume and spin, first in r²SCAN (500 eV) from distorted starts and from the neighbouring charges' structures, and then in HSE06 (450 eV) from the best of those, at the k-point (¼, ¼, ¼), with Γ too for the band edges. Spin–orbit coupling and zero-point motion are left out. Charged cells have Kumagai and Oba's correction, and vertical levels that of Gake et al., both in our own code, with the film's dielectric constants from perturbation theory in r²SCAN, at Γ in one to three of its cells.", "known_error": "In our tests, mostly on vacancies, H and main-group guests in oxides and nitrides, a site's thermodynamic level in HSE06 moved by 0.05 eV in VASP at the same structures (root mean square), by 0.2 in a cell four times as large, and by 0.2 with 60% more starts, which moved a mean of six sites by 0.1. Most hardly moved, and a few by 1 eV or more. Those starts moved HSE06's vertical levels by 0.4 eV, and formation energies in both HSE06 and r²SCAN by 0.2, apart from two sites in Si₃N₄. Where we compared them, HSE06's gaps of such cells lay from about 1.5 eV under measured ones (SiO₂ and AlN) to about 1 over (Nb₂O₅), so whether a level near an edge is in a real film's gap isn't settled.", "check_against_measurements": "In HSE06, eleven vertical levels in amorphous oxides were 0.9 eV from measured absorption, photoemission and detrapping energies (root mean square), which misses our bar of 0.6, though an absorption also has the attraction that these leave out. The error in a change was 1.2 eV, against 2.1 for predicting none. HSE06's thermodynamic levels in two silicate glasses failed against redox potentials in melts: under 80% of pairs were in order, and changes were worse than predicting none. A melt compensates each charge and these cells don't, and the errors follow the defect's charge, by about 1 eV for each unit.", "definitions": "A level is the Fermi level at which two relaxed charges are equal in energy, whatever barrier lies between them. A vertical level keeps the atoms of its first charge, and has no attraction between electron and hole. Each method's edges are its own highest filled and lowest empty levels of the same cell with nothing added. They can be tail states, and they and the film's own traps can lie on the miscoordinated atoms that a fast quench leaves. U is the level at which a charge gains an electron less that at which it loses one. It is given only at sites where every carrier is on or beside the defect, and the spin on the Mo changes in both steps with no bond between anions made or broken, so its mean needn't be the difference of the mean levels. A carrier counts as spread if under about half of it lies in a sphere of 15 atoms' volume. So small a cell can't hold a shallow, hydrogen-like state. A state with no unpaired electron is spin-restricted. Each method has its own state of each charge, which is the lowest that it found, except that one with a spread carrier has to be 0.7 eV lower to count, and one with a carrier trapped elsewhere 0.5 eV. Charges that weren't tried can be lower, as the film itself can trap further carriers. A bond is any contact within 0.45 Å of the covalent radii's sum that no third atom bridges at over 80°. Formation energies have the Fermi level at the method's own valence edge, and exchange atoms with bcc Mo and tetragonal In. They leave out what the glass itself gained, where undoing the defect shows a gain. If the Mo held all the change, its formal valence would be the charge plus 3. An atom's spin or share is that in its Voronoi cell.", "charges_tried": ["+3", "+2", "+1", "0", "−1"], "site": "4 of 6", "place_angstrom": [2.34, 1.89, 8.66], "bonds_of_the_In_that_was_there_in_r2scan": "O at 2.09, O at 2.12, O at 2.19, O at 2.23, O at 2.25, O at 2.35 Å", "the_host_cells_atoms_by_number_of_bonds_in_r2scan": {"In": {"5": 16, "6": 25, "7": 1}, "O": {"3": 15, "4": 48}}, "structure_before_relaxing_made_from_the_r2scan_host": {"lattice_angstrom": [[11.065, -0.025, -0.082], [-0.024, 11.405, -0.085], [-0.082, -0.088, 11.053]], "positions_angstrom": {"In1": [8.84, 1.53, 5.08], "In2": [5.05, 3.74, 8.71], "In3": [10.46, 8.5, 9.75], "In4": [7.04, 4.01, 0.15], "In5": [0.55, 2.25, 2.66], "In6": [8.77, 4.31, 2.78], "In7": [9.03, 1.55, -0.04], "In8": [5.13, 9.48, 7.34], "In9": [0.95, 8.67, 1.76], "In10": [2.78, 7.56, 5.02], "In11": [10.3, 5.1, -0.12], "In12": [3.5, 0.3, 2.47], "In13": [4.04, 6.33, 2.35], "In14": [6.45, 11.08, 4.79], "In15": [0.79, 10.84, 4.86], "In16": [10.57, 0.5, 8.07], "In17": [8.68, 9.42, 6.64], "In18": [0.68, 5.56, 2.95], "In19": [6.05, 3.69, 5.42], "In20": [9.14, 5.66, 5.47], "In21": [1.12, 0.3, 11.08], "In22": [3.44, 1.23, 5.98], "In23": [7.94, 6.73, 8.48], "In24": [7.13, 9.77, 10.16], "In25": [9.36, 10.49, 2.14], "In26": [3.61, 3.4, 1.03], "In27": [8.83, 3.24, 8.22], "In28": [1.51, 9.59, 7.67], "In29": [0.26, 3.2, 5.63], "In30": [6.09, 9.17, 1.9], "In31": [4.16, 6.69, 7.74], "In32": [6.37, 7.32, 4.93], "In33": [6.74, 1.19, 2.37], "In34": [3.03, 4.42, 5.59], "In35": [4.85, 0.81, 10.42], "In36": [8.91, 7.4, 1.44], "In37": [6.61, 1.07, 7.85], "In38": [2.28, 6.29, -0.33], "In39": [5.52, 6.6, 10.56], "In40": [0.46, 5.95, 7.73], "In41": [3.27, 9.35, 10.58], "O42": [2.46, 5.11, 1.43], "O43": [6.79, 9.26, 5.71], "O44": [5.92, 10.83, 8.83], "O45": [1.77, 0.32, 7.19], "O46": [2.2, 1.81, 1.49], "O47": [1.46, 8.16, 10.7], "O48": [3.85, 5.66, 9.51], "O49": [8.24, 0.14, 3.56], "O50": [5.25, 4.88, 1.05], "O51": [11.07, 9.81, 3.15], "O52": [3.38, 8.84, 8.47], "O53": [11.06, 6.64, 1.18], "O54": [1.44, 3.82, 3.94], "O55": [8.21, 5.45, 1.16], "O56": [10.47, 10.43, 6.42], "O57": [7.01, 3.02, 7.22], "O58": [8.24, 7.32, 6.39], "O59": [6.63, 5.13, 9.47], "O60": [3.58, 2.87, 10.08], "O61": [9.71, 6.15, 3.46], "O62": [7.8, 11.31, 0.62], "O63": [2.48, 11.9, 4.15], "O64": [3.86, 5.81, 4.33], "O65": [0.76, 5.15, 9.63], "O66": [1.99, 7.34, 3.07], "O67": [10.56, 0.79, 1.21], "O68": [7.02, 8.07, 0.27], "O69": [0.31, 10.41, 9.38], "O70": [11.19, 5.28, 5.73], "O71": [10.65, 3.9, 1.74], "O72": [10.04, 2.18, 6.87], "O73": [2.97, 0.06, 9.98], "O74": [0.15, 7.96, 7.95], "O75": [4.93, 11.21, 6.18], "O76": [8.68, 1.02, 8.98], "O77": [7.92, 2.69, 1.58], "O78": [5.33, 7.76, 3.17], "O79": [5.12, 10.16, 11.28], "O80": [4.01, 7.57, 0.57], "O81": [4.88, 1.68, 1.44], "O82": [0.49, 1.75, 9.63], "O83": [9.27, 5.19, 7.66], "O84": [5.41, 10.93, 2.96], "O85": [4.22, 2.85, 4.88], "O86": [8.98, 3.46, 10.27], "O87": [7.91, 0.17, 6.43], "O88": [4.85, 4.81, 6.9], "O89": [4.44, 1.85, 7.85], "O90": [9.27, 6.75, 10.09], "O91": [8.03, 8.84, 2.69], "O92": [10.06, 9.13, 0.68], "O93": [2.37, 6.24, 6.73], "O94": [9.25, 3.55, 4.64], "O95": [10.9, 1.33, 4.36], "O96": [4.63, 7.86, 6.05], "O97": [5.95, 7.7, 8.6], "O98": [6.3, 2.27, 9.95], "O99": [6.77, 1.96, 4.41], "O100": [7.1, 5.35, 4.65], "O101": [8.53, 9.07, 8.74], "O102": [2.01, 3.03, 6.82], "O103": [2.29, 10.34, 1.26], "O104": [1.96, 9.29, 5.66], "Mo105": [2.34, 1.89, 8.66]}}, "gap_in_hse06_ev": 2.11, "gap_in_r2scan_ev": 1.12, "levels": [{"charges": "+3/+2", "above_valence_edge_in_hse06_ev": 2.01, "below_conduction_edge_in_hse06_ev": 0.1, "above_valence_edge_in_r2scan_ev": 1.53}, {"charges": "+2/+1", "above_valence_edge_in_hse06_ev": 2.58, "below_conduction_edge_in_hse06_ev": -0.46, "notes_on_hse06": ["Here it lies above the conduction edge, so charge +1 is at best metastable."]}, {"charges": "+1/0", "above_valence_edge_in_hse06_ev": null, "below_conduction_edge_in_hse06_ev": null, "notes_on_hse06": ["Here there is no value, as a carrier is spread over the cell at charge 0."]}, {"charges": "0/−1", "above_valence_edge_in_hse06_ev": null, "below_conduction_edge_in_hse06_ev": null, "notes_on_hse06": ["Here there is no value, as a carrier is spread over the cell at charge 0 and −1."]}], "vertical_levels": [{"from_charge": "+2", "to_charge": "+3", "above_valence_edge_in_hse06_ev": 0.96, "below_conduction_edge_in_hse06_ev": 1.15}, {"from_charge": "+1", "to_charge": "+2", "above_valence_edge_in_hse06_ev": 1.45, "below_conduction_edge_in_hse06_ev": 0.67}], "u_by_charge_in_hse06_ev": {"+2": 0.56}, "gained_by_the_glass_itself_in_hse06_ev": 0.01, "states_in_hse06": [{"charge": "+3", "unpaired_electrons": 0, "lowest_of_the_charges_tried_at_fermi_levels": "below 2.01 eV", "formation_energy_in_r2scan_ev": -5.38, "correction_included_in_hse06_ev": 0.99, "bonds_of_the_added_Mo": "O at 1.76, O at 1.83, O at 1.89, O at 1.92, O at 2.02, O at 2.24 Å", "other_minima": [{"uncorrected_energy_over_this_in_hse06_ev": 0.17, "unpaired_electrons": 0}], "unpaired_electrons_tried_in_either_method": [0], "starts": {"HSE06": 2, "r²SCAN": 9}, "largest_force_ev_per_angstrom": 0.035, "relaxed_positions_of_atoms_that_moved_over_0.15_angstrom": {"In4": [6.94, 4.12, 0.29], "In6": [8.73, 4.44, 2.91], "In7": [8.85, 1.7, 0.16], "In8": [5.17, 9.38, 7.57], "In11": [10.21, 5.19, -0.05], "In12": [3.53, 0.2, 2.31], "In14": [6.69, 10.85, 4.77], "In15": [0.84, 10.75, 4.64], "In16": [10.02, 0.07, 8.02], "In17": [8.94, 9.1, 6.42], "In20": [9.19, 5.47, 5.65], "In22": [3.72, 0.94, 5.84], "In23": [7.88, 6.47, 8.49], "In24": [7.64, 9.9, 10.17], "In26": [3.52, 3.38, 0.88], "In27": [8.84, 3.06, 8.31], "In29": [0.26, 3.05, 5.73], "In31": [4.25, 6.56, 7.6], "In32": [6.32, 7.19, 4.77], "In33": [6.63, 1.31, 2.55], "In35": [5.02, 0.67, 10.58], "In36": [8.72, 7.56, 1.15], "In37": [6.61, 0.86, 7.79], "In39": [5.41, 6.73, 10.46], "In40": [0.63, 5.94, 7.8], "In41": [3.12, 9.39, 10.59], "O43": [7.19, 9.0, 5.32], "O44": [6.03, 10.75, 9.05], "O45": [2.21, 0.4, 7.32], "O50": [5.09, 4.88, 1.0], "O51": [10.98, 9.75, 3.0], "O53": [10.81, 6.83, 1.3], "O56": [10.67, 10.3, 6.29], "O57": [6.94, 2.86, 7.37], "O58": [8.37, 7.14, 6.58], "O60": [3.27, 3.01, 9.8], "O61": [9.81, 6.04, 3.74], "O62": [7.54, 11.51, 0.66], "O63": [2.63, 11.73, 4.08], "O65": [0.67, 5.25, 9.73], "O68": [6.84, 8.3, 0.09], "O69": [0.39, 10.53, 9.27], "O70": [11.22, 5.03, 6.01], "O72": [10.08, 1.96, 6.98], "O73": [3.03, 0.3, 9.98], "O75": [5.27, 11.08, 6.33], "O76": [8.57, 1.04, 9.17], "O77": [7.8, 2.84, 1.77], "O79": [4.66, 10.32, 11.66], "O82": [0.92, 1.79, 9.38], "O83": [9.17, 4.97, 7.76], "O85": [4.2, 2.76, 5.03], "O87": [8.11, 0.02, 6.49], "O89": [4.38, 1.73, 7.93], "O91": [7.99, 8.94, 2.49], "O92": [9.57, 9.45, 0.24], "O98": [6.11, 2.39, 10.13], "O99": [6.76, 1.84, 4.62], "O101": [8.86, 9.53, 8.5], "O102": [2.03, 3.05, 7.15], "O103": [2.06, 10.37, 1.19], "O104": [2.09, 9.35, 5.6], "Mo105": [2.45, 1.89, 8.51]}}, {"charge": "+2", "unpaired_electrons": 1, "carriers": "on or beside the defect", "lowest_of_the_charges_tried_at_fermi_levels": "above 2.01 eV", "formation_energy_in_r2scan_ev": -3.86, "correction_included_in_hse06_ev": 0.43, "bonds_of_the_added_Mo": "O at 1.76, O at 1.97, O at 2.01, O at 2.04, O at 2.09, O at 2.11 Å", "atoms_with_most_spin": [{"atom": "Mo105", "spin": 0.8}], "other_minima": [{"uncorrected_energy_over_this_in_hse06_ev": 0.12, "unpaired_electrons": 1}, {"uncorrected_energy_over_this_in_hse06_ev": 0.16, "unpaired_electrons": 1}, {"uncorrected_energy_over_this_in_hse06_ev": 0.31, "unpaired_electrons": 1, "carriers": "some spread over the cell"}], "unpaired_electrons_tried_in_either_method": [1], "starts": {"HSE06": 4, "r²SCAN": 9}, "largest_force_ev_per_angstrom": 0.025, "relaxed_positions_of_atoms_that_moved_over_0.15_angstrom": {"In4": [6.93, 4.14, 0.28], "In6": [8.73, 4.45, 2.92], "In7": [8.81, 1.71, 0.16], "In8": [5.14, 9.39, 7.56], "In11": [10.2, 5.2, -0.05], "In12": [3.52, 0.22, 2.29], "In14": [6.66, 10.87, 4.76], "In15": [0.85, 10.76, 4.63], "In16": [10.0, 0.06, 8.01], "In17": [8.93, 9.09, 6.4], "In20": [9.21, 5.44, 5.67], "In22": [3.67, 1.0, 5.85], "In23": [7.85, 6.47, 8.48], "In24": [7.63, 9.92, 10.16], "In26": [3.5, 3.39, 0.84], "In27": [8.81, 3.04, 8.32], "In29": [0.33, 2.99, 5.78], "In31": [4.27, 6.55, 7.58], "In32": [6.36, 7.2, 4.76], "In33": [6.62, 1.32, 2.54], "In35": [5.01, 0.71, 10.57], "In36": [8.71, 7.57, 1.12], "In37": [6.56, 0.86, 7.76], "In39": [5.38, 6.74, 10.46], "In40": [0.69, 5.95, 7.8], "In41": [3.1, 9.4, 10.58], "O43": [7.21, 9.01, 5.27], "O44": [6.02, 10.75, 9.04], "O45": [2.17, 0.32, 7.24], "O48": [3.76, 5.83, 9.41], "O50": [5.08, 4.91, 0.99], "O51": [10.97, 9.76, 2.99], "O53": [10.8, 6.84, 1.3], "O56": [10.64, 10.29, 6.27], "O57": [6.94, 2.85, 7.36], "O58": [8.34, 7.13, 6.55], "O59": [6.5, 5.16, 9.56], "O60": [3.38, 3.04, 9.83], "O61": [9.83, 6.04, 3.77], "O62": [7.53, 11.51, 0.67], "O63": [2.63, 11.73, 4.06], "O65": [0.65, 5.28, 9.74], "O67": [10.48, 0.91, 1.15], "O68": [6.82, 8.31, 0.08], "O69": [0.37, 10.56, 9.27], "O70": [11.21, 4.97, 6.08], "O72": [10.05, 1.94, 6.98], "O73": [3.01, 0.29, 9.97], "O75": [5.23, 11.06, 6.29], "O76": [8.57, 1.01, 9.18], "O77": [7.78, 2.85, 1.77], "O79": [4.65, 10.34, 11.64], "O82": [0.91, 1.9, 9.42], "O83": [9.09, 4.95, 7.75], "O87": [8.08, 0.01, 6.49], "O89": [4.43, 1.67, 7.93], "O90": [9.18, 6.87, 10.04], "O91": [7.98, 8.94, 2.47], "O92": [9.55, 9.46, 0.22], "O93": [2.46, 6.21, 6.6], "O98": [6.19, 2.37, 10.13], "O99": [6.78, 1.83, 4.62], "O101": [8.85, 9.52, 8.49], "O102": [2.11, 2.93, 6.97], "O103": [2.04, 10.39, 1.17], "Mo105": [2.44, 1.75, 8.56]}}, {"charge": "+1", "unpaired_electrons": 2, "carriers": "on or beside the defect", "correction_included_in_hse06_ev": 0.13, "bonds_of_the_added_Mo": "O at 1.97, O at 1.98, O at 2.00, O at 2.08, O at 2.08, O at 2.19 Å", "atoms_with_most_spin": [{"atom": "Mo105", "spin": 1.59}], "other_minima": [{"uncorrected_energy_over_this_in_hse06_ev": 0.12, "unpaired_electrons": 2, "carriers": "some away from the defect"}, {"uncorrected_energy_over_this_in_hse06_ev": 0.12, "unpaired_electrons": 2}, {"uncorrected_energy_over_this_in_hse06_ev": 0.31, "unpaired_electrons": 0, "carriers": "some spread over the cell"}, {"uncorrected_energy_over_this_in_hse06_ev": 0.38, "unpaired_electrons": 0, "carriers": "some spread over the cell"}], "unpaired_electrons_tried_in_either_method": [0, 2], "starts": {"HSE06": 8, "r²SCAN": 16}, "largest_force_ev_per_angstrom": 0.02, "relaxed_positions_of_atoms_that_moved_over_0.15_angstrom": {"In4": [6.94, 4.12, 0.23], "In7": [8.91, 1.68, 0.14], "In12": [3.52, 0.21, 2.34], "In15": [0.8, 10.78, 4.71], "In16": [10.46, 0.43, 8.18], "In17": [8.8, 9.41, 6.5], "In24": [7.76, 10.08, 10.1], "In29": [0.28, 3.07, 5.74], "In31": [4.22, 6.62, 7.57], "In33": [6.66, 1.32, 2.51], "In35": [5.05, 0.67, 10.6], "In36": [8.74, 7.57, 1.12], "In37": [6.44, 0.99, 7.8], "In39": [5.5, 6.81, 10.38], "In40": [0.61, 5.95, 7.79], "O44": [6.03, 10.79, 9.01], "O45": [2.15, 0.28, 7.34], "O50": [5.12, 4.8, 1.08], "O53": [10.83, 6.85, 1.26], "O58": [8.34, 7.34, 6.26], "O60": [3.33, 3.03, 9.91], "O61": [9.85, 6.05, 3.64], "O62": [7.55, 11.51, 0.75], "O63": [2.57, 11.76, 4.1], "O68": [6.91, 8.38, 0.06], "O70": [11.18, 5.06, 5.99], "O72": [9.96, 2.14, 7.03], "O73": [3.04, 0.29, 10.05], "O75": [5.06, 11.23, 6.31], "O76": [8.74, 0.57, 9.37], "O77": [7.83, 2.83, 1.69], "O79": [4.67, 10.31, 11.65], "O82": [0.69, 1.71, 9.45], "O92": [9.62, 9.46, 0.28], "O97": [5.98, 7.63, 8.4], "O101": [8.65, 9.0, 8.54], "O102": [2.07, 2.88, 6.82], "O103": [2.07, 10.37, 1.2], "Mo105": [2.49, 1.73, 8.64]}}, {"charge": "0", "unpaired_electrons": 3, "carriers": "some spread over the cell", "bonds_of_the_added_Mo": "O at 1.97, O at 1.98, O at 2.01, O at 2.09, O at 2.09, O at 2.19 Å", "atoms_with_most_spin": [{"atom": "Mo105", "spin": 1.59}], "other_minima": [{"uncorrected_energy_over_this_in_hse06_ev": 0.01, "unpaired_electrons": 1}, {"uncorrected_energy_over_this_in_hse06_ev": 0.13, "unpaired_electrons": 1}, {"uncorrected_energy_over_this_in_hse06_ev": 0.12, "unpaired_electrons": 3}], "unpaired_electrons_tried_in_either_method": [1, 3], "starts": {"HSE06": 7, "r²SCAN": 14}, "largest_force_ev_per_angstrom": 0.015, "relaxed_positions_of_atoms_that_moved_over_0.15_angstrom": {"In4": [6.94, 4.12, 0.23], "In6": [8.74, 4.44, 2.87], "In7": [8.9, 1.68, 0.15], "In12": [3.52, 0.21, 2.35], "In15": [0.8, 10.79, 4.71], "In16": [10.45, 0.44, 8.18], "In17": [8.81, 9.41, 6.5], "In24": [7.75, 10.08, 10.11], "In29": [0.28, 3.08, 5.74], "In31": [4.22, 6.63, 7.58], "In33": [6.66, 1.32, 2.52], "In35": [5.04, 0.68, 10.61], "In36": [8.74, 7.57, 1.13], "In37": [6.45, 1.0, 7.81], "In39": [5.51, 6.81, 10.39], "O44": [6.02, 10.79, 9.02], "O45": [2.16, 0.28, 7.34], "O53": [10.84, 6.85, 1.27], "O58": [8.33, 7.33, 6.27], "O60": [3.34, 3.03, 9.92], "O61": [9.85, 6.06, 3.64], "O62": [7.55, 11.51, 0.76], "O63": [2.57, 11.76, 4.11], "O68": [6.91, 8.38, 0.07], "O70": [11.19, 5.08, 5.97], "O72": [9.97, 2.15, 7.03], "O73": [3.03, 0.29, 10.05], "O75": [5.07, 11.24, 6.32], "O76": [8.73, 0.57, 9.38], "O77": [7.83, 2.84, 1.7], "O79": [4.66, 10.31, 11.66], "O82": [0.69, 1.72, 9.45], "O92": [9.62, 9.46, 0.29], "O97": [5.97, 7.64, 8.41], "O99": [6.77, 1.94, 4.56], "O101": [8.65, 9.0, 8.55], "O103": [2.07, 10.37, 1.2], "Mo105": [2.48, 1.73, 8.65]}}, {"charge": "−1", "unpaired_electrons": 2, "carriers": "some spread over the cell", "bonds_of_the_added_Mo": "O at 1.96, O at 1.97, O at 2.00, O at 2.09, O at 2.09, O at 2.19 Å", "atoms_with_most_spin": [{"atom": "Mo105", "spin": 1.59}], "other_minima": [{"uncorrected_energy_over_this_in_hse06_ev": 0.52, "unpaired_electrons": 4}], "unpaired_electrons_tried_in_either_method": [0, 2, 4], "starts": {"HSE06": 4, "r²SCAN": 14}, "largest_force_ev_per_angstrom": 0.018, "relaxed_positions_of_atoms_that_moved_over_0.15_angstrom": {"In4": [6.94, 4.12, 0.22], "In6": [8.72, 4.44, 2.87], "In7": [8.9, 1.67, 0.15], "In12": [3.51, 0.2, 2.34], "In15": [0.79, 10.79, 4.71], "In16": [10.44, 0.44, 8.18], "In17": [8.81, 9.4, 6.5], "In24": [7.74, 10.08, 10.1], "In27": [8.74, 3.36, 8.23], "In29": [0.27, 3.08, 5.74], "In31": [4.21, 6.64, 7.58], "In33": [6.65, 1.32, 2.52], "In35": [5.04, 0.68, 10.6], "In36": [8.73, 7.57, 1.13], "In37": [6.44, 1.01, 7.81], "In39": [5.51, 6.8, 10.4], "O44": [6.01, 10.79, 9.01], "O45": [2.16, 0.28, 7.34], "O53": [10.83, 6.84, 1.27], "O56": [10.6, 10.49, 6.42], "O60": [3.33, 3.02, 9.91], "O61": [9.84, 6.07, 3.63], "O62": [7.54, 11.51, 0.76], "O63": [2.56, 11.77, 4.1], "O68": [6.91, 8.38, 0.07], "O70": [11.2, 5.08, 5.95], "O72": [9.96, 2.15, 7.03], "O73": [3.03, 0.29, 10.05], "O75": [5.06, 11.24, 6.31], "O76": [8.72, 0.56, 9.38], "O77": [7.82, 2.84, 1.7], "O79": [4.66, 10.31, 11.66], "O82": [0.69, 1.72, 9.45], "O92": [9.61, 9.46, 0.29], "O97": [5.96, 7.64, 8.42], "O101": [8.64, 8.99, 8.55], "O103": [2.06, 10.37, 1.2], "Mo105": [2.48, 1.73, 8.64]}}]}